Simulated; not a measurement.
{"formula": "ZrAlSi", "space_group": "Cmcm", "property": "optical response and colour of a metal", "method": {"name": "r²SCAN", "program": "dft", "known_error": "In our tests on 21 metals, its reflectance near 633 nm missed the measured one by 4 percentage points in the median, but by 19 to 28 in copper, TiN and AuAl₂, and in an earlier test by 38 in VN."}, "notes": ["The spectrum is that of independent particles, without local fields or spin–orbit coupling. The free electrons' damping isn't calculated, but taken as 0.1 eV. The transitions between bands are smeared by 0.1 eV, and their lifetimes, which would smooth peaks and dips, are left out.", "A reflectance is a flat surface's at normal incidence, and the colour is that of its mirror reflection in daylight. They and ε are means over polarisations. The film is free-standing and has that mean ε, and the sunlight is AM1.5G. The sphere is far smaller than the wavelength, and a value for a range is a mean over photon energy.", "The lowest plasmon is taken as the first energy at which ε₁ rises through zero with an ε₂ under 2, or under 5 if that zero is sharp. The strongest peak of energy loss can lie far higher. Over 8 eV ε₁ often grazes zero, so the plasmon can be many eV wide, and another zero could have counted. Its energy hasn't been tested against measurement."], "values": {"unscreened_plasma_energy_of_free_electrons_eV": 4.62, "least_unscreened_plasma_energy_over_polarisations_eV": 3.94, "polarisation_of_plasmon_and_onset": "along c", "lowest_plasmon_eV": 17.45, "interband_onset_eV": null, "reflectance_percent": {"450 nm": 53, "550 nm": 54, "633 nm": 54, "650 nm": 53}, "permittivity_at_633_nm": {"ε1": 5.8, "ε2": 25}, "interband_ε2": {"0.5 eV": 60, "0.75 eV": 30, "1 eV": 24, "1.25 eV": 22, "1.5 eV": 23, "2 eV": 25, "3 eV": 18, "5 eV": 13}, "colour_CIELAB": {"L*": 78, "a*": 0, "b*": 2, "C*": 2}, "sunlight_absorbed_by_an_opaque_piece_percent": 43, "daylight_through_a_10_nm_film_percent": 20, "width_of_hyperbolic_range_eV": 0.0, "absorption_of_a_small_sphere_in_water_um2_per_um3": {"400 to 700 nm": 12, "700 to 1350 nm": 5.6}, "mean_interband_ε2_from_800_to_2500_nm": 28}, "structure": {"cell": {"a": 3.946, "b": 9.421, "c": 5.452}, "sites": [["Zr", "4c", 0, 0.2993, 0.25], ["Al", "4a", 0, 0, 0], ["Si", "4c", 0, 0.6019, 0.25]], "relaxed_in": "r²SCAN", "starting_structure": "a calculated one from the Alexandria database"}, "ground_state": {"method": "r²SCAN", "program": "dft", "energy_above_hull_meV_per_atom": 56, "magnetic_order": "none"}, "notes_on_the_results": {"notes": ["The free electrons' plasma energy is 4.62 eV (3.9 along a, 4.5 along b and 5.3 along c). The plasmon is given for light polarised along c, where the crystal conducts best. That polarisation's ε₁ first rises through zero at 1.19 eV, but with an ε₂ of 13 that is too damped to count as a plasmon. The lowest zero that is sharp, or has little loss, is the plasmon at 17.45 eV.", "For light polarised along c, the ε₂ of the transitions between bands is already over 1 at 0.3 eV, the lowest energy that is looked at, so no onset is given. A clear window, in which it stays under 1 just above the plasmon, is looked for only where the plasmon lies under 5 eV.", "At 633 nm, depending on the polarisation, it reflects 58% along a, 55% along b and 48% along c, a contrast of 10 points.", "The absorption of a small sphere of it in water has no strong, clear peak between 0.5 and 5 eV, but rises to 42 μm² per μm³ by 5 eV. The sphere's plasmon needs ε₁ near −3.5 and a small ε₂.", "From 2.12 eV to 3.19 eV, ε₁ is negative for one polarisation and positive for another, and that is the widest of several such stretches. But to count as hyperbolic it has to be larger in size than ε₂ in both, and no such range is 0.05 eV wide. Within that stretch it comes nearest at 2.84 eV, where ε is −2.1 + 17i along a, 2.5 + 19i along b and 2.7 + 20i along c."]}, "run_times": {"this_property": ["r²SCAN single point with independent-particle optics (6 atoms, 600 k-points, 300-point k-mesh for the optics, 61 bands, k·p interpolation between the k-points): 46 s on 4 vCPUs (AMD EPYC)."]}}